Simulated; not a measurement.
{"formula": "La4GeSe3", "space_group": "I4/mmm", "property": "surface energy and work function", "of": {"face": "(1 0 1)", "terminations": ["LaSe, with LaSe at 1.38 Å and LaGe at 2.74 Å beneath it as cut", "LaSe, with LaGe at 1.36 Å beneath it as cut"]}, "method": {"name": "r²SCAN+rVV10 on a slab", "program": "dft", "known_error": "In our r²SCAN tests, work functions were 0.2 eV too low on average and up to 0.7 (37 faces of 16 crystals), and five elements' mean surface energies within 21% of measurement; compounds' are untested."}, "notes": ["The surface stress is rough: in our test on one face of a metal, it went from 0.8 to 1.9 N/m with the mesh and the thickness.", "The cut breaks 11.9 La–Se (3.06 to 3.13 Å) and 2.4 La–Ge (3.06 Å) bonds per nm², for the two new faces together.", "The slab's two sides differ, so its energy and stress are their means, and any pair of numbers is in the order of the terminations.", "The slab is bare and stoichiometric. A learned potential (PET-OMat) chose its cut and starting positions, from which r²SCAN+rVV10 relaxed it, with its middle held. A reconstruction may have been missed, and no other thickness was tried."], "values": {"mean_surface_energy_J_per_m2": 1.01, "work_function_eV": [2.3, 2.61], "mean_tensile_surface_stress_averaged_over_directions_N_per_m": 0.7, "outer_atoms_move_out_from_slab_middle_A": [{"Se": 0.06, "La": -0.21}, {"La": -0.15, "Se": 0.03}]}, "structure": {"cell": {"a": 6.123, "c": 12.289}, "sites": [["La", "4c", 0, 0.5, 0], ["La", "4e", 0, 0, 0.2456], ["Ge", "2a", 0, 0, 0], ["Se", "2b", 0, 0, 0.5], ["Se", "4d", 0, 0.5, 0.25]], "relaxed_in": "r²SCAN+rVV10", "starting_structure": "a calculated one from the Alexandria database", "slab": {"atoms": 24, "thickness_A": 16.4, "surface_cell": {"a": 6.12, "b": 7.52, "gamma": 114.0}}}, "ground_state": {"method": "r²SCAN+rVV10", "program": "dft", "energy_above_hull_meV_per_atom": 0, "magnetic_order": "none"}, "notes_on_the_results": {"notes": ["Another cut of this face gives 1.03 J/m²."]}, "run_times": {"this_property": ["The learned potential PET-OMat, first guess at the structure, which DFT may not use (8 atoms): 8 s on 4 vCPUs (Intel Xeon).", "The learned potential PET-OMat, screening and relaxations of candidate slabs, 3 runs (at most 112 atoms): from 21 s (1 face) to 93 s (12 faces) on 16 vCPUs, summing to 2.4 min.", "r²SCAN+rVV10 relaxation in a fixed cell, 4 runs (cell with vacuum): from 39 s (24 atoms, 36 k-points, 5 steps) to 93 s (48 atoms, 18 k-points, 5 steps) on 16 vCPUs, summing to 4.0 min.", "r²SCAN+rVV10 single point, 8 runs: from 27 s (8 atoms, 891 k-points) to 3.0 min (48 atoms, 36 k-points, cell with vacuum) on 16 vCPUs (Intel Xeon), summing to 9.7 min.", "Together these used 4.3 vCPU-hours.", "These runs were for 4 cuts of its faces together."]}}